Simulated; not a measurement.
{"fragment": "CH2C(O)CHC(CH2)O", "formula": "C5H5O2", "covered_by": "N*, 4 in the cell, or 4.0 a nm²", "face": "Rh(111)", "about": "Part of a network of reactions for the thermal atomic layer deposition of Rh on itself. The slab was cut from the crystal at rev-vdW-DF2's lattice (a = 3.811 Å), and is 6.6 Å thick, with its lowest 50% of atoms held. In rev-vdW-DF2's tests of this slab with Cl, CO and an adatom, a finer k-mesh than the energies' moved an energy of adsorption by up to 0.01 eV (0.6%), a wider cell (where the site was the same) by 0.04 eV (2.1%), and more held layers by 0.06 eV (3.0%), where the percentages are of those energies' mean size. The clean slab has no moment in rev-vdW-DF2, but r²SCAN+rVV10 has a magnetic state that is 3 meV an atom lower, which isn't used.", "method": "Plane-wave PAW DFT in our DFT code. rev-vdW-DF2 made the structures and vibrations, from starts that learned potentials proposed, and r²SCAN+rVV10, optB88-vdW and RPBE are single points on those structures. optB88-vdW is close kin to rev-vdW-DF2, so their agreement shows little. RPBE has no dispersion, so it binds large fragments too weakly, to the slab and to each other. A star marks what is adsorbed. Energies are electronic, with no zero-point energy unless they say so. PET-MAD ran with D3 dispersion. The slab is Rh64, with its lowest 32 atoms held, in a cell of 1.01 nm² by 22.5 Å, with a dipole correction. Its k-mesh is 2×2 shifted for structures and 3×3 shifted for energies, which are extrapolated from a Gaussian smearing of 0.2 eV. Each energy had a search for lower electronic states. rev-vdW-DF2's also tested for a magnet, and the other methods have spin only where it found one. In a bond or a structure the slab's atoms are marked (s) and the layer's (l), and z is from the slab's highest atom under the layer alone. Atoms count as bonded within 1.22 times the sum of their covalent radii plus 0.1 Å, and hollows of different stacking aren't told apart. Wavenumbers are with the slab held still, so by the reduced mass the stretch of a bond to one of its atoms is too low, by up to about half where that atom is much the lighter. The layer is held still too, so the stretch of a heavy atom's bond to one of its light atoms can be several times too low. The layer's copies are spectators, and whatever the equation names is added to them. Every structure has that same count, which stay whole on the slab but are arranged anew, and its energy is taken against the layer alone, as its own search arranged it, which needn't be the lowest way. What is added can squeeze the spectators into the rest of a small cell, which can cost more than on a wide face at this coverage. Only a metal atom that is added, bare or in a complex, may bond to spectators, and not if one of its ligands is their like. Any other bond to one counts as another species, and so as another step. Whether such a layer would form, or last at a process's temperature, isn't tested here.", "the_layer_alone_in_rev-vdW-DF2": {"copies_by_their_bonds": {"N to 3 Rh": 4}}, "known_errors": ["Against 9 binding energies of H, O and small molecules on Ru, Rh and Ir, derived from measurements, the mean absolute error was 0.33 eV (29% of the mean size) in rev-vdW-DF2, 0.49 (43%) in r²SCAN+rVV10, 0.33 (29%) in optB88-vdW and 0.29 (25%) in RPBE. In rev-vdW-DF2, all of them were too strong. RPBE's error is mostly that of NH₃ and two alkanes, which it binds too weakly or not at all. In rev-vdW-DF2, 7 differences between them of over 0.2 eV (0.61 on average) were 25% off, and 100% had the right sign. So rev-vdW-DF2 missed our pass mark (0.2 eV and 25%, with differences under 50% off and 85% right in sign). Trends between faces are barely tested. No measured case had a halogen, a precursor or a large ligand, or was on Mo or a compound.", "That check is of clean faces. Among spectators only two values were checked, water's binding among O on Ru and CO's barrier to burning among O on Rh (with 0.44 of a layer, against the measured 0.5), and the mean absolute error was 0.18 eV (20% of the mean size) in rev-vdW-DF2, 0.33 (37%) in r²SCAN+rVV10, 0.18 (21%) in optB88-vdW and 0.27 (30%) in RPBE. These are too few for a pass.", "A lower arrangement may exist. A fragment that is no step's reactant has seldom had such a start.", "Of 161 random states and tops on covered faces, a search twice as long from another seed found one lower by over 0.1 eV for 29 (18%), by 1.12 eV at most, and only a higher one for 25. It found one for 1 of the 2 that had none.", "In 14 random cases with no spin in the narrower cells, VASP's r²SCAN+rVV10 gave the saddles' heights over their two ends within 0.008 eV of this program's on average (1.0% of their mean size), and 0.04 eV at worst."], "search": "The learned potential PET-MAD relaxed 56 starts, and then 32 changes to the lowest. Some were set aside, as it bonded to a spectator (4 starts); it broke up (3 starts). Another learned potential relaxed the lowest again. DFT relaxed 5 of the proposed structures.", "reaction": "5 CH4(g) + 2 H2O(g) → CH2C(O)CHC(CH2)O* + 9.5 H2(g)", "its_energy_eV": {"covered": {"rev-vdW-DF2": 4.75, "r²SCAN+rVV10": 5.07, "optB88-vdW": 4.64, "RPBE": 7.49, "range": "2.85 eV, 52% of their mean size (0.43 eV without RPBE)", "signs": "agree"}, "clean": {"rev-vdW-DF2": 4.47, "r²SCAN+rVV10": 4.77, "optB88-vdW": 4.39, "RPBE": 7.13}}, "rise_from_the_clean_face_eV": {"rev-vdW-DF2": 0.28, "r²SCAN+rVV10": 0.31, "optB88-vdW": 0.25, "RPBE": 0.37, "range": "0.12 eV, 40% of their mean size (0.06 eV without RPBE)", "signs": "agree"}, "in_rev-vdW-DF2": {"bonded": "C to 1 Rh (×4); O to 1 Rh (×2)", "bonded_on_the_clean_face": "C to 1 Rh (×3); O to 1 Rh (×2)", "bonds_to_the_slab_Å": {"C1–Rh(s)": [2.14], "O5–Rh(s)": [2.06], "C6–Rh(s)": [2.13], "C8–Rh(s)": [2.54], "C9–Rh(s)": [2.15], "O12–Rh(s)": [2.05]}, "own_bonds_Å": {"C1–C4": 1.45, "C4–O5": 1.31, "C4–C6": 1.47, "C6–C8": 1.47, "C8–C9": 1.44, "C8–O12": 1.32}, "bader_charge_e": -0.69, "bader_charges_e": {"C1": -0.11, "C4": 0.68, "O5": -1.04, "C6": -0.11, "C8": 0.65, "C9": -0.11, "O12": -1.01}, "work_function_eV": {"the_layer_alone": 5.8, "with_it": 5.38}, "wavenumbers_cm-1": "106 119 133 248 319 331 348 377 384 392 432 496 591 621 660 738 757 814 868 932 947 949 983 994 1146 1244 1274 1321 1361 1400 1412 2999 3017 3044 3087 3117", "to_the_nearest_spectators_Å": ["H2–N(l) 2.76", "H3–N(l) 3.32", "O12–N(l) 3.43"], "structure_Å": "C1 0.00 0.00 2.15; H2 0.01 1.03 2.52; H3 -0.82 -0.62 2.54; C4 1.31 -0.63 2.09; O5 2.38 0.12 2.02; C6 1.42 -2.09 2.06; H7 0.57 -2.65 2.47; C8 2.68 -2.84 2.06; C9 4.00 -2.26 2.15; H10 4.77 -2.96 2.47; H11 4.07 -1.24 2.55; O12 2.57 -4.15 1.99; Rh(s) -0.13 0.14 0.02; Rh(s) 2.61 0.24 -0.02; Rh(s) 1.21 -2.13 -0.06; Rh(s) 4.00 -2.13 0.01; Rh(s) 2.57 -4.42 -0.04; N(l) -0.11 3.33 1.00; N(l) -2.80 -2.90 1.16; N(l) -0.21 -5.92 1.05"}, "run_times": ["a search for a fragment's layers with the learned potential PET-MAD (84 atoms): 974 s on 16 vCPUs (AMD EPYC).", "anneals by molecular dynamics, and relaxations with a learned potential, and not DFT (68 atoms): 95 s on one shared H100.", "relaxations with a learned potential, and not DFT, 2 runs (68 to 80 atoms): 1 s each on one shared H100.", "rev-vdW-DF2 relaxation of a slab in our DFT code, 9 runs (68 to 80 atoms): 28 to 212 s each on 16 vCPUs (AMD EPYC, Intel Xeon).", "rev-vdW-DF2 single point on a slab in our DFT code, with a search for lower electronic states, 3 runs (68 to 80 atoms): 59 to 262 s each on 16 vCPUs (AMD EPYC, Intel Xeon).", "a search for a fragment's poses with the learned potential PET-MAD (76 atoms): 205 s on 16 vCPUs (AMD EPYC).", "a search for a fragment's poses among spectators with the learned potential PET-MAD (80 atoms): 192 s on 16 vCPUs (Intel Xeon).", "r²SCAN+rVV10 single point on a slab in our DFT code, with a search for lower electronic states, 2 runs (68 to 80 atoms): 112 to 269 s each on 16 vCPUs (AMD EPYC, Intel Xeon).", "optB88-vdW single point on a slab in our DFT code, with a search for lower electronic states, 2 runs (68 to 80 atoms): 33 to 186 s each on 16 vCPUs (AMD EPYC, Intel Xeon).", "RPBE single point on a slab in our DFT code, with a search for lower electronic states, 2 runs (68 to 80 atoms): 34 to 131 s each on 16 vCPUs (AMD EPYC, Intel Xeon).", "rev-vdW-DF2 force constants of an adsorbate by finite differences in our DFT code, 2 runs (80 atoms): 565 to 995 s each on 16 vCPUs (AMD EPYC, Intel Xeon)."]}